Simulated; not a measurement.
{"formula": "V2MnCo3Ga2", "space_group": "Pn-3m", "property": "magnetic moments under pressure", "method": {"name": "r²SCAN, from cells of slightly less and more volume with the shape and atoms relaxed, at 0 K", "program": "dft", "known_error": "In our tests of r²SCAN on three strongly magnetic metals, the net moment's fall with pressure was within 12% of the measured one in two of them, but three times too small in YFe₂, and in 29 crystals whose d ln m/d ln V was 1 or more, another meta-GGA found no magnetic order in half, and typically differed by a factor of two in the rest."}, "notes": ["The remaining notes are on the crystal's structure and ground state.", "r²SCAN puts the magnetic metals Cr, Fe and Co too low in energy beside many of their compounds, so one that has been made can seem unstable, most of all where that element is among its competing phases.", "r²SCAN can give a metal moments that are too large, or that the real one lacks, and can choose the wrong order."], "structure": {"origin_choice": 2, "cell": {"a": 5.748}, "sites": [["V", "4b", 0, 0, 0], ["Mn", "2a", 0.25, 0.25, 0.25], ["Co", "6d", 0.25, 0.75, 0.75], ["Ga", "4c", 0.5, 0.5, 0.5]], "relaxed_in": "r²SCAN", "starting_structure": "a calculated one from the Materials Project"}, "values": {"log_moment_slope_with_log_volume": 2.57, "hydrostatic_bulk_modulus_GPa": 175}, "ground_state": {"method": "r²SCAN", "program": "dft", "energy_above_hull_meV_per_atom": 39, "magnetic_order": "ferrimagnetic"}, "notes_on_the_results": {"notes": ["With 2% less and more volume (steps of 0.02 in ln V), and the shape and atoms relaxed, in the same magnetic order, the pressure changes by +3.65 and −3.33 GPa, which is a bulk modulus of 175 GPa.", "The integral of the spin density's size, which is 0.89 μB per atom, changes by −5.36% when squeezed and by +4.91% when stretched, so d ln m/d ln V is 2.57. The net moment changes by 0.000 and −0.002 μB per formula unit."]}, "run_times": {"this_property": ["r²SCAN relaxation in a fixed cell, 3 runs (16 atoms, 500 k-points, spin-polarised, 1 step): 13 to 27 s each on 16 vCPUs, summing to 55 s."]}}